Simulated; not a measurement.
{"step": "cyclo[C(CH3)(O)CHCHCHCH]* → CH3C(O)CHCHCHCH*", "face": "Ru(0001)", "about": "Part of a network of reactions for the thermal atomic layer deposition of Ru on itself. The slab was cut from the crystal at rev-vdW-DF2's lattice (a = 2.711, c = 4.276 Å), and is 6.4 Å thick, with its lowest 50% of atoms held. In rev-vdW-DF2's tests of this slab with Cl, CO and an adatom, a finer k-mesh than the energies' moved an energy of adsorption by up to 0.01 eV (0.5%), a wider cell (where the site was the same) by 0.01 eV (0.6%), and more held layers by 0.07 eV (3.3%), where the percentages are of those energies' mean size.", "method": "Plane-wave PAW DFT in our DFT code. rev-vdW-DF2 made the structures and vibrations, from starts that learned potentials proposed, and r²SCAN+rVV10, optB88-vdW and RPBE are single points on those structures. optB88-vdW is close kin to rev-vdW-DF2, so their agreement shows little, and RPBE has no dispersion, so it binds large fragments too weakly. A star marks what is adsorbed. Each fragment is alone in its cell on a clean face, where a film that grows is crowded and rough. Energies are electronic, with no zero-point energy unless they say so. The slab is Ru64, with its lowest 32 atoms held, in a cell of 1.02 nm² by 25 Å, with a dipole correction. Its k-mesh is 2×2 shifted for structures and 3×3 shifted for energies, which are extrapolated from a Gaussian smearing of 0.2 eV. Each energy had a search for lower electronic states. rev-vdW-DF2's also tested for a magnet, and the other methods have spin only where it found one. Wavenumbers are with the slab held still, so by the reduced mass the stretch of a bond to one of its atoms is too low, by up to about half where that atom is much the lighter. Reactants and products are each at their lowest found, and apart, from runs that aren't among those timed here. Atoms count as bonded within 1.22 times the sum of their covalent radii plus 0.1 Å, and hollows of different stacking aren't told apart.", "search": "The learned potential PET-MAD began 18 scans and 40 guesses with the bonds half made, and refined the lowest, which it also tried at 24 other places. Another learned potential climbed from 32 copies of the lowest tops. DFT tried 2 of the lowest paths, and a lower one may exist. Moves between sites and conformers are taken to be faster than the step. One calculator jumped between all these structures, which is the likely cause of any warning on its trajectory's energy.", "known_errors": ["Against 15 barriers of small molecules on Ru, Rh, Ir and NiAl, derived from measurements (three are those of functionals that match molecular beams, one of them RPBE), the mean absolute error was 0.41 eV (46% of the mean size) in rev-vdW-DF2, 0.50 (55%) in r²SCAN+rVV10, 0.35 (39%) in optB88-vdW and 0.16 (18%) in RPBE. On average rev-vdW-DF2 put the 7 from the gas 0.56 eV (77%) too low, the 5 splittings on the surface 0.29 eV (31%) too low and the 3 recombinations 0.28 eV (22%) too high. In rev-vdW-DF2, 29 differences between them of over 0.2 eV (0.87 on average) were 58% off, and 86% had the right sign. So rev-vdW-DF2 missed our pass mark (0.2 eV and 25%, with differences under 50% off and 85% right in sign). RPBE met it. Trends between faces are barely tested. No measured case had a halogen, a precursor or a large ligand, or was on Mo or a silicide.", "A random 162 steps were searched again on PET-MAD alone, about three times as hard and from another seed. In rev-vdW-DF2 its top was over 0.1 eV lower (about 14% of a typical barrier) in 24, and that much higher in 11. Only 10 of the lower ones were converged saddles that lead to the products, and those were at most 0.5 eV lower.", "As a test of the program alone, VASP made r²SCAN+rVV10 single points on the same structures for 1099 steps of smaller fragments without spin. Its barriers differed from our DFT code's by a mean 0.004 eV (0.6% of their mean size), and by at most 0.03."], "outcome": "The top is a saddle that was converged on DFT's forces, with a negative curvature along its mode. DFT relaxations from its two sides gave the structures before and after it. Those could stop at 0.05 eV/Å, so either may be a shelf and no true minimum.", "top_above_the_reactants_eV": {"rev-vdW-DF2": 0.62, "r²SCAN+rVV10": 0.6, "optB88-vdW": 0.67, "RPBE": 0.81, "range": "0.21 eV, 31% of their mean size (0.07 eV without RPBE)"}, "reaction_energy_eV": {"rev-vdW-DF2": -0.52, "r²SCAN+rVV10": -0.69, "optB88-vdW": -0.47, "RPBE": -0.33, "range": "0.36 eV, 72% of their mean size (0.22 eV without RPBE)", "signs": "agree"}, "rates": {"about": "By transition-state theory, at kT/h over the highest in free energy of the top and the two sides, with no tunnelling, diffusion or count of equivalent paths. Where two fragments meet, a constant is per site, and is to be multiplied by both coverages. The adsorbate's atoms vibrate harmonically on a rigid slab, with imaginary modes and those under 50 cm⁻¹ raised to that, which understates the entropy of what is loosely bound.", "°C": [200, 300, 400], "forward": {"rev-vdW-DF2_zero_point_change_to_the_top_eV": -0.07, "rev-vdW-DF2_prefactor_over_the_top_at_300_°C_per_s": "5.2e+12", "log10_rate_constant_per_s": {"rev-vdW-DF2": [6.8, 7.9, 8.7], "r²SCAN+rVV10": [7.1, 8.1, 8.8], "optB88-vdW": [6.2, 7.4, 8.3], "RPBE": [4.8, 6.2, 7.3], "range": [2.3, 1.9, 1.5], "range_without_RPBE": [0.9, 0.7, 0.5]}}, "backward": {"rev-vdW-DF2_zero_point_change_to_the_top_eV": 0.03, "rev-vdW-DF2_prefactor_over_the_top_at_300_°C_per_s": "2.2e+12", "log10_rate_constant_per_s": {"rev-vdW-DF2": [-0.2, 2.0, 3.6], "r²SCAN+rVV10": [-1.7, 0.7, 2.5], "optB88-vdW": [-0.2, 2.0, 3.6], "RPBE": [-0.2, 2.0, 3.6], "range": [1.5, 1.3, 1.1], "range_without_RPBE": [1.5, 1.3, 1.1]}}}, "in_rev-vdW-DF2": {"apart": {"cyclo[C(CH3)(O)CHCHCHCH]*": "O to 1 Ru; C to 1 Ru (×3); C to 2 Ru", "CH3C(O)CHCHCHCH*": "C to 3 Ru; C to 1 Ru (×2); C to 2 Ru; H to 1 Ru; O to 1 Ru"}, "along_the_path": {"before": {"eV_against_the_top_on_the_structures_mesh": -0.61, "parting_C5–C7_Å": 1.54, "bonded": "O to 2 Ru; C to 1 Ru (×4)"}, "top": {"eV_against_the_top_on_the_structures_mesh": 0.0, "parting_C5–C7_Å": 1.97, "bonded": "C to 1 Ru (×4); O to 2 Ru; C to 2 Ru"}, "after": {"eV_against_the_top_on_the_structures_mesh": -0.94, "parting_C5–C7_Å": 2.65, "bonded": "C to 1 Ru (×4); O to 2 Ru; C to 3 Ru; H to 1 Ru"}}, "at_the_top": {"bonds_to_the_slab_Å": {"C5–Ru(s)": [2.44], "O6–Ru(s)": [2.14, 2.35], "C7–Ru(s)": [2.18, 2.24], "C9–Ru(s)": [2.12], "C11–Ru(s)": [2.32], "C13–Ru(s)": [2.19]}, "own_bonds_Å": {"C1–C5": 1.52, "C5–O6": 1.39, "C7–C9": 1.46, "C9–C11": 1.46, "C5–C13": 1.5, "C11–C13": 1.42}, "bader_charge_e": -0.87, "bader_charges_e": {"C1": 0.04, "C5": 0.51, "O6": -1.02, "C7": -0.34, "C9": -0.11, "C11": -0.11, "C13": -0.11}, "work_function_eV": {"clean": 5.3, "with_it": 4.2}, "d_band_centre_of_the_bonded_atoms_when_clean_eV": -1.46, "largest_move_of_a_slab_atom_Å": 0.13, "wavenumbers_cm-1": "326i 97 116 139 204 240 262 281 332 385 441 487 523 563 576 712 753 770 800 875 887 919 933 1008 1017 1047 1062 1105 1154 1271 1307 1341 1367 1421 1428 2850 2938 3006 3036 3039 3042 3067", "structure_Å": "C1 0.00 0.00 3.69; H2 -0.92 -0.21 4.26; H3 0.57 -0.94 3.61; H4 0.59 0.75 4.23; C5 -0.41 0.49 2.32; O6 -1.19 -0.48 1.70; C7 1.38 1.04 1.70; H8 2.17 0.43 2.19; C9 1.30 2.44 2.11; H10 2.07 2.88 2.74; C11 -0.08 2.92 2.20; H12 -0.30 3.91 2.61; C13 -1.03 1.86 2.21; H14 -2.02 1.97 2.67; Ru(s) 0.35 0.11 0.02; Ru(s) -2.36 0.09 0.00; Ru(s) 1.73 2.50 0.03; Ru(s) -1.03 2.51 0.12"}}, "run_times": ["a search for a fragment's poses with the learned potential PET-MAD (78 atoms): 667 s on 16 vCPUs (Intel Xeon).", "a search for a step's saddles with the learned potential PET-MAD (78 atoms): 869 s on 16 vCPUs (AMD EPYC).", "rev-vdW-DF2 search for a saddle and its ends in our DFT code, with the learned potential PET-MAD choosing the steps (78 atoms): 546 s on 16 vCPUs (AMD EPYC).", "rev-vdW-DF2 relaxation of a slab in our DFT code (64 atoms): 29 s on 16 vCPUs (AMD EPYC).", "rev-vdW-DF2 single point on a slab in our DFT code, with a search for lower electronic states, 3 runs (64 to 78 atoms): 18 to 869 s each on 16 vCPUs (AMD EPYC, Intel Xeon).", "r²SCAN+rVV10 single point on a slab in our DFT code, with a search for lower electronic states, 2 runs (64 to 78 atoms): 115 to 168 s each on 16 vCPUs (AMD EPYC).", "optB88-vdW single point on a slab in our DFT code, with a search for lower electronic states, 2 runs (64 to 78 atoms): 35 to 62 s each on 16 vCPUs (AMD EPYC).", "RPBE single point on a slab in our DFT code, with a search for lower electronic states, 2 runs (64 to 78 atoms): 31 to 58 s each on 16 vCPUs (AMD EPYC).", "searches for saddles and their ends with a learned potential, and not DFT (78 atoms): 6 s on one shared H100.", "rev-vdW-DF2 force constants of an adsorbate by finite differences in our DFT code, 3 runs (78 atoms): 349 to 1,303 s each on 16 vCPUs (AMD EPYC, Intel Xeon)."]}